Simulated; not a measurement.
{"formula": "C17H13BrN4O2", "space_group": "P-1", "property": "relaxed structure and formation energy", "method": {"name": "r²SCAN+rVV10", "program": "dft", "known_error": "On molecular and organic crystals with hydrogen in our tests, none with a Hubbard U, it put 14 formation energies 0.1 eV per atom below their measured enthalpies, and made volumes 5% too small, on average. Its competing phases and elements may have used any of our builds. Put on one zero, their energies agreed within 0.13 meV per atom in nine of ten, but about one magnetic run in fifty ended in another state."}, "notes": ["The hull is built from a list of measured and predicted phases of these elements, in the same method. Most of those were relaxed by a learned potential and then loosely by DFT, which in a few left the potential's cell as it was.", "The formation energy leaves out zero-point energy, which matters with so much hydrogen.", "The cohesive energy is relative to free atoms, and not to free molecules.", "An organic compound can lie far above the hull and still keep, since its bonds change only over high barriers.", "The groups are judged by their atoms' distances, and leave out bonds to metals.", "A label such as C1 counts that element's sites, in the structure's order.", "The formation energy is relative to graphite, H₂ molecules, O₂ molecules, N₂ molecules and solid Br₂.", "Our list of phases has no other structure of this formula, so none was compared.", "In a crystal of molecules, the gap in r²SCAN+rVV10 was typically 35 to 45% narrower than by G₀W₀ in our tests."], "structure": {"cell": {"a": 8.282, "b": 8.468, "c": 11.973, "alpha": 93.16, "beta": 107.04, "gamma": 113.3}, "sites": [["C", "2i", 0.0409, 0.3522, 0.4409], ["C", "2i", 0.0419, 0.2597, 0.5328], ["C", "2i", 0.0622, 1.0011, 0.8112], ["C", "2i", 0.0553, 0.23, 0.0767], ["C", "2i", 0.0866, 0.1475, 0.1794], ["C", "2i", 0.1152, 0.9759, 0.3687], ["C", "2i", 0.1208, 0.8818, 0.4684], ["C", "2i", 0.1249, 0.7, 0.6546], ["C", "2i", 0.1612, 0.7658, 0.1087], ["C", "2i", 0.2697, 1.0021, 1.002], ["C", "2i", 0.2589, 0.2079, 0.2726], ["C", "2i", 0.2729, 0.121, 0.3667], ["C", "2i", 0.2848, 0.9315, 0.5663], ["C", "2i", 0.2876, 0.8422, 0.66], ["C", "2i", 0.3849, 0.2297, 0.8914], ["C", "2i", 0.4144, 0.5275, 0.3136], ["C", "2i", 0.4299, 0.3693, 0.2769], ["H", "2i", 0.0581, 0.7481, 0.1517], ["H", "2i", 0.1658, 0.4638, 0.4428], ["H", "2i", 0.1695, 0.296, 0.6077], ["H", "2i", 0.1514, 0.6375, 0.0779], ["H", "2i", 0.3005, 0.8482, 0.1706], ["H", "2i", 0.3467, 0.3388, 0.8946], ["H", "2i", 0.4059, 0.208, 0.8074], ["H", "2i", 0.4048, 0.1692, 0.4395], ["H", "2i", 0.4126, 0.0429, 0.5727], ["H", "2i", 0.4133, 0.8839, 0.7371], ["H", "2i", 0.4498, 0.3712, 0.1908], ["H", "2i", 0.5105, 0.2567, 0.966], ["H", "2i", 0.4462, 0.6304, 0.6573], ["O", "2i", 0.1739, 0.3611, 0.0605], ["O", "2i", 0.42, 0.0709, 0.0832], ["N", "2i", 0.0491, 0.0833, 0.7201], ["N", "2i", 0.1239, 0.8509, 0.0075], ["N", "2i", 0.2346, 0.071, 0.9007], ["N", "2i", 0.4018, 0.6508, 0.3478], ["Br", "2i", 0.1298, 0.5716, 0.7797]], "relaxed_in": "r²SCAN+rVV10", "before_relaxation": {"source": "a measured one from the Crystallography Open Database", "space_group": "P-1", "cell": {"a": 8.672, "b": 8.728, "c": 12.087, "alpha": 91.24, "beta": 108.22, "gamma": 113.43}, "sites": [["C", "2i", 0.0179, 0.3434, 0.4332], ["C", "2i", 0.0221, 0.2517, 0.5266], ["C", "2i", 0.0501, 0.9965, 0.8069], ["C", "2i", 0.0569, 0.2317, 0.0789], ["C", "2i", 0.0898, 0.1496, 0.1824], ["C", "2i", 0.122, 0.9812, 0.3739], ["C", "2i", 0.1297, 0.8874, 0.4747], ["C", "2i", 0.1392, 0.7074, 0.6626], ["C", "2i", 0.1563, 0.765, 0.1072], ["C", "2i", 0.2526, 0.9946, 0.9975], ["C", "2i", 0.2554, 0.2086, 0.276], ["C", "2i", 0.2705, 0.1231, 0.3701], ["C", "2i", 0.2855, 0.9376, 0.5728], ["C", "2i", 0.2903, 0.8483, 0.6675], ["C", "2i", 0.36, 0.2194, 0.8883], ["C", "2i", 0.4111, 0.5196, 0.3174], ["C", "2i", 0.4198, 0.3651, 0.2781], ["H", "2i", 0.0737, 0.7517, 0.1478], ["H", "2i", 0.1199, 0.4377, 0.4356], ["H", "2i", 0.1284, 0.2845, 0.5906], ["H", "2i", 0.1463, 0.6557, 0.0809], ["H", "2i", 0.2764, 0.8332, 0.1599], ["H", "2i", 0.3303, 0.3132, 0.8952], ["H", "2i", 0.3726, 0.2061, 0.813], ["H", "2i", 0.3801, 0.1596, 0.4317], ["H", "2i", 0.3879, 0.0318, 0.5754], ["H", "2i", 0.3947, 0.8838, 0.7333], ["H", "2i", 0.4268, 0.3668, 0.1996], ["H", "2i", 0.4709, 0.2405, 0.9502], ["H", "2i", 0.4727, 0.6401, 0.669], ["O", "2i", 0.1683, 0.3613, 0.0628], ["O", "2i", 0.3964, 0.0598, 0.0786], ["N", "2i", 0.0368, 0.0773, 0.7154], ["N", "2i", 0.1141, 0.8477, 0.0053], ["N", "2i", 0.2164, 0.064, 0.8982], ["N", "2i", 0.4054, 0.6398, 0.3508], ["Br", "2i", 0.1488, 0.5839, 0.7886]]}}, "values": {"formation_energy_eV_per_atom": -0.112, "energy_above_hull_meV_per_atom": 242, "cohesive_energy_eV_per_atom": 5.19, "band_gap_eV": 2.7, "gap_is_direct": true, "least_direct_gap_eV": 2.7, "density_g_per_cm3": 1.77, "volume_Å3_per_atom": 9.77, "magnetic_order": "none", "covalent_groups_of_non_metals_per_formula_unit": {"C17H13BrN4O2": 1}, "dimensions_of_bonding": 0, "is_polar": false, "nearest_neighbours_Å": {"C–H": 1.08, "C–N": 1.15, "C–O": 1.22, "C–C": 1.38, "C–Br": 1.9}, "neighbours": {"C1, C2, C12, C13 and C14": "1 H at 1.08 Å and 2 C at 1.38 to 1.40 Å (C–C–C 119 to 121°)", "C3": "2 N at 1.33 and 1.38 Å and 1 C at 1.41 Å", "C4": "1 O at 1.23 Å, 1 N at 1.39 Å and 1 C at 1.46 Å", "C5, C7 and C11": "3 C at 1.38 to 1.51 Å", "C6": "1 N at 1.34 Å and 2 C at 1.40 and 1.47 Å", "C8": "2 C at 1.39 Å (122° apart) and 1 Br at 1.90 Å", "C9 and C15": "3 H at 1.08 to 1.09 Å and 1 N at 1.46 Å", "C10": "1 O at 1.22 Å and 2 N at 1.38 and 1.39 Å", "C16": "1 N at 1.15 Å and 1 C at 1.45 Å (N–C–C 177°)", "C17": "2 H at 1.09 Å (108° apart) and 2 C at 1.45 and 1.51 Å (C–C–C 111°)", "H1, H2, H3, H4, H5, H6, H7, H8, H9, H10, H11, H12 and H13": "1 C at 1.08 to 1.09 Å", "O1 and O2": "1 C at 1.22 to 1.23 Å", "N1": "2 C at 1.33 and 1.34 Å (119° apart)", "N2 and N3": "3 C at 1.38 to 1.46 Å", "N4": "1 C at 1.15 Å", "Br": "1 C at 1.90 Å"}, "lowest_mixture_of_other_formulas": [{"formula": "C", "share_of_atoms": 0.432}, {"formula": "NH4CH2O2N", "space_group": "Ibam", "share_of_atoms": 0.297, "formation_energy_eV_per_atom": -0.731, "structure_is_from": "the Materials Project"}, {"formula": "NH4Br", "space_group": "P-43m", "share_of_atoms": 0.162, "formation_energy_eV_per_atom": -0.6, "structure_is_from": "the Materials Project"}, {"formula": "NH3", "space_group": "P2_13", "share_of_atoms": 0.108, "formation_energy_eV_per_atom": -0.365, "structure_is_from": "the Materials Project"}], "energy_above_that_mixture_meV_per_atom": 242}, "measured": ["Measured at an unlisted temperature: a = 8.672 Å, b = 8.728 Å, c = 12.087 Å, α = 91.24°, β = 108.22° and γ = 113.43° (Sarkhel et al., Acta Crystallographica E, 2001; COD 2200263). The relaxed volume is 8.0% smaller. In the measured cell, the relaxed fractional coordinates put every atom but H within 0.19 Å of its measured place, and every H within 0.36 Å. A measured place of H is often rough, above all where it was found with X-rays, which hardly see H and put it too near the atom that it is bonded to."], "notes_on_the_results": {"notes": ["DFT reaches this structure both by itself and after a learned potential has taken the relaxation's first steps. No distortion of lower symmetry was looked for, except any that an order of spins or orbitals brings, so the crystal may be unstable against one.", "Its volume ends 8% smaller than in the measured structure from which it began. The calculation leaves out thermal and zero-point expansion.", "The strongest bonds, judged by their lengths, form separate C₁₇H₁₃O₂N₄Br groups, and the shortest contact between those is H–O at 2.10 Å. Between atoms other than H it is O–O at 3.12 Å.", "No moments survive from a start with parallel spins.", "The band gap is direct, at the zone-boundary point k = (0.5, 0, 0). The valence bands are as high at a point near k = (0.28, −0.09, 0.05), to within 0.01 eV. Here k is in the reciprocal axes of the conventional cell."]}, "run_times": {"relaxation_and_ground_state": ["The learned potential PET-MAD, first guess at the structure, which DFT may not use (74 atoms): 1.7 min on 4 vCPUs (AMD EPYC).", "r²SCAN+rVV10 single point, 2 runs (74 atoms, 18 k-points, spin-polarised): 30 to 41 s each on 16 vCPUs (Intel Xeon).", "r²SCAN+rVV10 relaxation, 4 runs (74 atoms): from 11 s (18 k-points, 2 steps) to 98 s (18 k-points, 15 steps) on 16 vCPUs, summing to 2.6 min.", "r²SCAN+rVV10 single point with band energies, 3 runs (74 atoms, 18 k-points): from 26 s (bands at 31 k-points) to 33 s (bands at 30 k-points) on 16 vCPUs (Intel Xeon), summing to 92 s.", "Together these used 91 vCPU-minutes."]}}